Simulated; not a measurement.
{"defect": "a dangling bond on As, backed by two Ga", "passivant": "Cl", "place": "0.7 Å into the GaAs from interface 1, the upper As-terminated (001) face of GaAs under Al₂O₃", "stack": "Al₂O₃ on As-terminated GaAs(001)", "series": ["one dangling bond's passivants (at H106, a dangling bond on As, backed by two Ga) in a stack of Al₂O₃ on As-terminated GaAs(001), by the passivant", "Cl on the dangling bonds in a stack of Al₂O₃ on As-terminated GaAs(001)"], "model": "The clean cell has 242 atoms and is 11.3 × 11.3 Å in the plane. It repeats 19 Å of GaAs and 12 Å of amorphous Al₂O₃, with no vacuum. The cell is a periodic stack of 19 Å of GaAs(001), at its own r²SCAN lattice in the plane, and 12 Å of amorphous Al₂O₃, of about 3.1 g/cm³. The channel's two faces have 12 As–Al and 4 As–H bonds, and 4 As–As between their own atoms. The film has just enough oxygen to close every shell. The learned potentials NEP89 and PET-MAD melted the film and cooled it over about 110 ps, with restraints that kept the faces' chosen bonds, the layers and a small dipole, and kept it from crystallising. It was chosen from several such quenches for a clean gap and a weak field in the channel, in r²SCAN. r²SCAN made and undid 24 defects in it, to let it settle, and relaxed its atoms and its period. A real interface has many local structures, and this is only one model. Its faces' As was allowed to bond to the film's metal but not to O, which sets a large dipole. Eight As atoms there are threefold. In HSE06 the film's bands, and probably its defects' levels with them, lie 1.0 eV lower against the channel than on a cation-terminated (001) face, and the barrier for electrons is 0.4 eV in place of 1.4. Measured barriers are nearer the latter.", "method": "Plane-wave PAW DFT in our DFT code, with waves that fade out about a cutoff of 510 eV and end at 561, the one k-point (¼, ¼, ¼) and 0.01 eV of Gaussian smearing. The meta-GGA r²SCAN and the screened hybrid HSE06 each relaxed all the atoms, at a fixed lattice. The learned potential PET-MAD, which knows no charge, relaxed 10 starts of the bare defect and 116 with the passivant, and proposed their forms. Rough neutral single points, and then the relaxed states' orbitals, suggested which charges could be stable with the Fermi level between about -1.6 and 1.5 eV on HSE06's scale below. No charge past ±4 was tried, nor past ±2 in a cell that differs from the clean one only by an O atom or an added H. r²SCAN relaxed the likeliest forms, and any that were built by rule, with the charge +1, 0 or −1 when bare and +2, +1 or 0 with the passivant. In each charge that the passivated one held, it also relaxed any new form among the lowest two that another learned potential found from those forms and 32 or more distortions. For the passivated defect that search had two rounds, whose starts and forms are counted together, repeats included. The second had more and other distortions, and handed up to twice as many forms to r²SCAN. HSE06 relaxed the lowest of them, and further starts. Each charge's lowest state was then solved again with a free spin and a search for lower electronic states. A charge counts only if it stays at the defect, and its periodic images are removed by this study's own solution of Komsa and Pasquarello's model for layered dielectrics. The single points are only of the charges that HSE06 holds. So small a cell can't show a shallow level. A layer's band edges are calculated apart, in the same functional on a k-mesh, and lined up by the potential at its inner atoms. They are the bulk material's, and lack a thin layer's confinement, though a monolayer's are those of the lone sheet. A crystal's have r²SCAN's shift from spin–orbit coupling, which nothing else has, and a glass's lie in the tails of its bands. No energy has vibrations or temperature.", "known_errors": "Against 10 measured activation energies of H₂'s reaction with dangling bonds and of the H's loss, with zero-point terms, HSE06 was 0.35 eV off on average (16% of their size). That missed our marks, but beat predicting no change between like cases. The others' mean misses were: HISS 0.36 eV (17%), r²SCAN 0.39 eV (18%). At the Si and Ge of a channel, its barriers counted from H₂ in the gas were on average 0.33 eV too low (21%), and its energies to free an H atom 0.48 eV too high (18%). Some of the measured barriers count from H₂ dissolved in the oxide, which could move that first error by 0.1 eV (6%) either way. Those are all in Si, SiGe, SiC or SiO₂, and no other material's, passivant's or step's energy was checked. r²SCAN's anharmonic X–H stretches were on average 2.6% from 12 measured ones, some of them on free surfaces. That failed our check, as it did no better between like cases than predicting no change. Against 10 measured levels of dangling bonds at Si and SiC under SiO₂, HSE06 was 0.58 eV off on average (28% of the gap). That failed our check, as it did no better between like cases than predicting no change. On Si its +1/0 levels were on average 0.31 eV too low (28%), and its 0/−1 levels 0.13 eV too high (12%). On SiC those of a C adatom over a second-layer C, which may not be the measured centre, were 2.01 eV too high (62%). Against 46 measured levels of main-group defects in bulk crystals, placed in the middle of such stacks' channels, HSE06 gave a value for 43, and was 0.13 eV off on average (7% of the gap). That missed our marks, but beat predicting no change between like cases. Against 24 measured levels of transition metals placed likewise, HSE06 was 0.18 eV off on average (13% of the gap). That passed our check. Against 9 measured levels in insulators, which are less surely assigned, HSE06 gave a value for 7, and was 0.54 eV off on average (8% of the insulator's calculated gap), mostly too low. That missed our marks, but beat predicting no change between like cases. Against 36 measured valence offsets at insulators, HSE06 was 0.73 eV off on average (36% of their size), mostly too low. That missed our marks, but beat predicting no change between like cases. HSE06's isotropic hyperfine couplings were a median of 22% from 9 measured ones. That missed our marks, but beat predicting no change between like cases. This stack's HSE06 barrier for holes from GaAs into amorphous Al₂O₃, as a mean over its interfaces, is 1.01 eV (36%) over the median of 3 laboratories' measurements, which span 0.7 eV. This stack's HSE06 barrier for electrons from the valence edge of GaAs into amorphous Al₂O₃, as a mean over its interfaces, is 1.87 eV (54%) under the median of 2 laboratories' measurements. A 4×4 k-mesh moved r²SCAN's formation energies of seven defects by up to 0.03 eV (about 1%) in a stack on Si that is 12 Å wide, and a Si vacancy's by 0.18 eV (about 5%) in one of 11 Å. The search for forms had one round unless the method says two, and it can miss a lower one, above all in a glass. After one round, a harder search put some charge over 0.1 eV lower in r²SCAN in 18 of 70 random defects, by 0.55 eV on average (19% of those formation energies) and up to 1.3. After two, a third round did so in 8 of 50 others, by 0.47 eV on average (23% of those formation energies) and up to 1.0. A state with fewer than two unpaired electrons had our DFT code's light search for lower electronic states, and its standard one lowered none of 180 such states. In 139 defects, VASP's r²SCAN levels on the same structures differed by 0.02 eV on average (0.8% of the first layer's HSE06 gap). In 73 cases drawn at random, a wider search from another seed found a passivated form over 0.1 eV lower in r²SCAN for 21, by up to 3.44 eV (74% of its binding energy). In 69 cases, VASP's r²SCAN binding energy on the same structures differed by 0.03 eV on average (0.5%).", "notes": ["The stack was built round an H atom at this site, so a larger passivant may have less room than one that was there as the insulator grew.", "In each charge the search preferred forms in which the passivant stays as a cap on that atom. One with other bonds can be lower.", "In HSE06's charge 0 the passivant has left the defect's own atoms, and bonds to Al134.", "Where a charge has rebonded, that goes into its binding and reaction energies too.", "With the passivant: In HSE06's charge 0 every held start rebonded, so that the defect left the site at which it was made, or spread into the glass.", "With the passivant: Other charges were tried only in r²SCAN, which gave none that HSE06 took up. This cell can't show a shallow level."], "conventions": "Edges, levels and orbitals count from each functional's own valence edge of GaAs, where that layer comes nearest to the bare defect. A built-in field makes that edge vary with depth, which moves any energy that changes the charge. A binding energy is what it takes to remove the passivant, and a reaction energy is negative where passivation gives energy off. An energy at an edge or at mid-gap has the Fermi level there in GaAs, and each defect in its lowest held charge. Atoms keep their numbers in the clean stack, added ones follow those, and z runs across the layers. Each near atom is at its periodic image nearest the defect, so a bond may cross the cell's edge. An IAO charge is an atom's charge in our DFT code's intrinsic atomic orbitals.", "band_edges_eV": {"HSE06": {"GaAs": {"valence": 0.0, "conduction": 1.25}, "amorphous Al₂O₃": {"valence": -3.98, "conduction": 1.46}}, "HISS": {"GaAs": {"valence": 0.0, "conduction": 1.62}, "amorphous Al₂O₃": {"valence": -4.58, "conduction": 1.93}}, "TASK": {"GaAs": {"valence": 0.0, "conduction": 1.56}, "amorphous Al₂O₃": {"valence": -3.7, "conduction": 2.41}}, "r²SCAN": {"GaAs": {"valence": 0.0, "conduction": 0.85}, "amorphous Al₂O₃": {"valence": -3.34, "conduction": 1.03}}, "G₀W₀ from HSE06, in the bulk crystal, on HSE06's scale, with no like correction to the defect's levels": {"known_error": "G₀W₀'s edges aren't shown to be better than the hybrids'. It has no vertex terms or vibrations, its gap of Si is 1.41 eV, or 26% over the 1.12 measured at room temperature, and a start from r²SCAN made seven crystals' gaps 6 to 15% narrower.", "GaAs": {"valence": -0.58, "conduction": 0.91}}}, "binding_energy_eV": {"against a free Cl atom": {"with both in charge 0": {"HSE06": 3.84, "HISS": 3.92, "r²SCAN": 3.95}, "at the valence edge": {"HSE06": 2.78, "HISS": 2.71, "r²SCAN": 3.22}, "at mid-gap": {"HSE06": 3.41, "HISS": 3.52, "r²SCAN": 3.64}, "at the conduction edge": {"HSE06": 3.26, "HISS": 3.15, "r²SCAN": 3.56}}}, "reaction_energy_at_mid-gap_eV": {"exchanging atoms with Cl₂ molecules": {"HSE06": -2.1, "HISS": -2.31, "r²SCAN": -2.35}, "from HCl, giving off 1/2 H₂": {"HSE06": -1.12, "HISS": -1.3, "r²SCAN": -1.38}}, "effect on the gap of GaAs": {"bare, it has a deep level in the gap; with the passivant, it is neutral across the gap": ["HSE06", "HISS", "r²SCAN"]}, "lowest_held_charges_as_the_Fermi_level_rises_through_that_gap": {"bare": {"HSE06": ["+1", "−1"], "HISS": ["+1", "−1"], "TASK": ["+1", "−1"], "r²SCAN": ["+1", "−1"]}, "passivated": {"HSE06": ["0"], "HISS": ["0"], "r²SCAN": ["0"]}}, "charge_transition_levels_eV": {"bare": {"+1/0, which are never the lowest together in HSE06": {"HSE06": 1.06, "HISS": 1.21, "TASK": 0.86, "r²SCAN": 0.73}, "+1/−1": {"HSE06": 0.86, "HISS": 1.03, "TASK": 0.65, "r²SCAN": 0.6}, "0/−1, which are never the lowest together in HSE06": {"HSE06": 0.67, "HISS": 0.85, "TASK": 0.44, "r²SCAN": 0.46}}, "passivated": "No deep level was found."}, "agreement_of_the_functionals": {"spread_of_the_binding_energy_at_mid-gap": "0.23 eV, or 7% of HSE06's binding energy", "all_give_the_reaction_with_the_elements_one_sign": true, "all_give_one_effect_on_the_gap": true}, "bare_at_mid-gap_in_HSE06": [{"charge": "+1", "net_spin_moment_mu_B": 0, "atoms": [{"atom": "As101", "bonds_angstrom": {"As104": 2.514, "Ga93": 2.516, "Ga94": 2.56}, "bond_angles_degrees": [97.6, 100.5, 105.7], "iao_charge": -0.11, "iao_charge_in_the_clean_stack": -0.08}], "new_bonds_angstrom": {"As101–As104": 2.51}, "largest_move_of_a_host_atom_angstrom": {"within 5 Å": 0.76, "beyond": 0.1}, "included_correction_for_periodic_images_eV": 0.05}], "passivated_in_HSE06": [{"charge": "0", "net_spin_moment_mu_B": 0, "atoms": [{"atom": "Cl243", "bonds_angstrom": {"Al134": 2.32}, "iao_charge": -0.33}, {"atom": "As101", "bonds_angstrom": {"As104": 2.517, "Ga93": 2.518, "Ga94": 2.554}, "bond_angles_degrees": [98.1, 99.3, 107.0], "iao_charge": -0.08, "iao_charge_in_the_clean_stack": -0.08}], "new_bonds_angstrom": {"As101–As104": 2.52, "Al134–Cl243": 2.32}, "largest_move_of_a_host_atom_angstrom": {"within 5 Å": 0.77, "beyond": 0.3}, "included_correction_for_periodic_images_eV": 0.0, "near_atoms_angstrom": {"Cl243": [-1.28, 0.79, 0.31], "As101": [1.28, -0.79, -0.31], "Ga93": [-0.58, -1.5, -1.84], "O188": [-0.88, -1.06, 2.42], "Ga94": [2.24, 1.14, -1.69], "Al144": [0.99, -1.16, 2.64], "Al134": [-1.76, 0.59, 2.57], "O237": [1.97, 0.34, 2.83], "O112": [-0.73, 2.08, 2.75], "Al242": [-2.0, -2.33, 1.75], "As100": [-2.61, -2.36, -0.61], "As82": [-2.03, -0.04, -3.21], "As104": [3.17, -2.42, -0.64], "O186": [2.15, -2.46, 2.41], "Ga90": [-3.55, 1.3, -1.74], "As98": [-2.79, 3.22, -0.3], "O183": [-3.55, 0.73, 2.5], "As97": [-4.48, -0.64, -0.38], "Al140": [3.74, -2.7, 1.69]}}], "higher_forms_with_the_passivant": {"charge 0": {"r²SCAN": [{"eV_higher": 0.23, "net_spin_moment_mu_B": 0, "new_bonds_angstrom": {"As101–As104": 2.52, "Al234–Cl243": 2.41}}]}}, "charges_tried_and_not_held_with_the_passivant": {"r²SCAN": {"+2": "a hole lay in the stack's own filled states, wholly or in part", "+1": "the charge or a change of bonds went elsewhere in the stack"}}, "run_times": ["r²SCAN relaxation in our DFT code, 24 runs (241 to 242 atoms): 124 to 910 s each on 16 vCPUs (AMD EPYC).", "search of the defect's forms with the learned potential PET-MAD, 3 runs (241 to 242 atoms): 166 to 815 s each on 16 vCPUs (AMD EPYC).", "r²SCAN single point with a search for lower states in our DFT code, 5 runs (241 to 242 atoms): 95 to 172 s each on 32 vCPUs (AMD EPYC).", "r²SCAN rough single points on the proposed forms in our DFT code, 3 runs (241 to 242 atoms): 45 to 179 s each on 16 vCPUs (AMD EPYC).", "HSE06 relaxation in our DFT code, 4 runs (241 to 242 atoms): 17 to 34 s each on one H200.", "HSE06 single point with a search for lower states in our DFT code, 5 runs (241 to 242 atoms): 44 to 54 s each on one H200.", "HISS single point with a search for lower states in our DFT code (241 atoms): 141 s on one H100.", "HISS single point with a search for lower states in our DFT code, 3 runs (241 to 242 atoms): 60 to 74 s each on one H200.", "TASK single point with a search for lower states in our DFT code, 4 runs (241 to 242 atoms): 99 to 158 s each on 32 vCPUs (AMD EPYC).", "relaxations with a learned potential, and not DFT, 2 runs (242 atoms): 9 to 12 s each on one shared H100.", "HSE06 relaxation in our DFT code (242 atoms): 19 s on one H100.", "HISS single point with a search for lower states in our DFT code (242 atoms): 1,271 s on 32 vCPUs (AMD EPYC)."]}